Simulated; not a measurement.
{"title": "On HfF₄(100), one Hf atom takes 2 C₂H₅ in exchange for the surface's halide", "sort": "ligand exchange", "process": "A model of a step in thermal atomic layer etching. Materials and reagents are varied systematically, so this pair needn't be a known or workable etch.", "surface": "HfF₄(100). The reacting atom is one of the top Hf atoms, chosen for its low coordination. It starts with 6 F as neighbours, of which 1 F is terminal.", "notation": "Each energy is that of its equation's right side less the left, so it's negative where energy is released. What isn't in square brackets is a gas.", "series": [{"series": "On fluorides and fluorinated surfaces, a metal atom takes 2 C₂H₅ in exchange for the surface's halide", "what_changes": "the surface", "here": "HfF₄(100)"}, {"series": "On surfaces of HfF₄, a metal atom takes 2 C₂H₅ in exchange for the surface's halide", "what_changes": "the face or the site", "here": "HfF₄(100)"}, {"series": "On HfF₄(100), one Hf atom takes 2 of an anionic ligand in exchange for the surface's halide", "what_changes": "the ligand", "here": "C₂H₅"}, {"series": "On HfF₄(100), one Hf atom takes one C₂H₅ after another", "what_changes": "their number", "here": 2}], "method": {"slab": "The slab was cut from the crystal, at r²SCAN+rVV10's lattice, as a stoichiometric and nonpolar one whose ending the learned potential PET-MAD chose. Both its sides were relaxed in r²SCAN+rVV10 before its lowest atoms were held. For this record DFT relaxed all but the 54 held atoms of the slab's 160 (Hf₃₂F₁₂₈), in a periodic cell of 12.51 by 12.51 Å at 104° (1.52 nm²) that is 32.5 Å high.", "dft": "Plane-wave PAW DFT in our DFT code, with a cutoff of 570 eV (around which the plane waves fade out), the Γ point alone, Gaussian smearing of 0.02 eV and a dipole correction. Each gas is one molecule in a box, at the same cutoff. Structures were converged on r²SCAN+rVV10's own forces, to 0.03 eV/Å unless a doubt says otherwise, by our optimiser, in which a learned potential only chooses the next point. Each energy is then a single point with a search for lower electronic states, magnetic ones included. The values in HSE06-D3(BJ), rev-vdW-DF2, RPBE and ωB97M-V are such single points on r²SCAN+rVV10's structures, and not those methods' own minima or saddles. RPBE has no dispersion term, so can put a state that dispersion binds, as it does a large adsorbed molecule, far too high.", "search": "Each changed surface was searched with the potential PET-MAD-S 1.6, learned from r²SCAN without spin, with D3(BJ) added, in 144 to 624 relaxations from random starts, short hot dynamics, ligands placed anew and hops of anions. Only forms in which every ligand is whole and bonded to the reacting atom, and no other metal atom has moved by over 1.6 Å, were counted. Those counts include a deeper search, from new starts and with more moves of anions, for the surface with 2 C₂H₅ on its Hf atom and 2 F fewer and the surface without its Hf atom and 4 F. For the surface with 2 C₂H₅ on its Hf atom and 2 F fewer, DFT also relaxed a form that was found from another start, or on the matching slab of Zr. The vacancy was also searched without the limit on moves, which gained 0.1 eV at most. Molecules' shapes and spins were searched with the learned potential OrbMol-v2. DFT relaxed the lowest one or few of each, and its own lowest is given. A lower form may exist.", "crystal": "The bulk crystal is HfF₄ in the space group C2/c, relaxed in r²SCAN+rVV10, with a 3×3×4 mesh of k-points."}, "known_errors": ["This sort missed our check against the temperatures at which chlorosilanes and TiCl₄ begin to etch fluoride powders, which tests only an order. Over 17 cases, the energy of an atom's whole removal from one flat face in r²SCAN+rVV10 put 28 of 38 like pairs (74%) in the measured order, where the mark was 75% and chance gives 50%. Those cases rest on seven slabs, and no other ligand or sort of surface was tested.", "A search with twice the effort and another seed led DFT to a form of one of the changed surfaces over 0.1 eV lower in 11 of 46 repeated cases (by up to 1.33 eV). Those repeats were made without any deeper search. On halides, slabs with 1.5 to 2.1 times the atoms changed 12 cases' energies by 0.076 eV on average (2.1% of their mean size), and by at most 0.22. VASP, on the same structures and where it found the same total moments, changed 26 cases' energies by 0.035 eV on average (1.3% of their mean size), and by at most 0.18. A finer k-mesh changed 24 cases' energies by 0.007 eV on average (0.2% of their mean size), and by at most 0.08.", "With two or more ligands on the atom, one search alone can miss a far lower form. ", "Molecules and crystals passed our check of the changes between like cases, against measured or tabulated enthalpies, which include the vibrations that these energies lack. r²SCAN+rVV10's mean errors, with their shares of the enthalpies' mean size, were 0.17 eV (5%) for 19 sublimations of halides, 0.10 eV (9%) for 13 gaseous dimers and adducts, 0.31 eV (33%) for 9 gas reactions that each exchange two to four F for Cl (half of it from InF₃ alone) and 0.33 eV (35%) for 4 reactions that form gaseous acetylacetonates. In the first two groups its values mostly lie above the enthalpies. On r²SCAN+rVV10's structures the four shares were 4, 8, 50 and 52% in HSE06-D3(BJ); 11, 10, 39 and 46% in rev-vdW-DF2; 43, 42, 41 and 53% in RPBE; 4, 5, 35 and 24% in ωB97M-V.", "Energies are electronic ones, extrapolated to no smearing, with no zero-point, thermal or entropy terms and no spin–orbit coupling. They hold for this slab and coverage, and the slab's size wasn't varied for this case.", "These are differences between minima. No barrier was calculated, nor any decomposition of the ligands, and each gas is the one written molecule, though some would condense or form larger ones."], "values": [{"quantity": "energy to take up the last ligand from its acid", "definition": "[the surface with 1 C₂H₅ on its Hf atom and 1 F fewer] + C₂H₆ → [the surface with 2 C₂H₅ on its Hf atom and 2 F fewer] + HF", "eV": {"r²SCAN+rVV10": 2.79, "HSE06-D3(BJ)": 2.7, "rev-vdW-DF2": 2.77, "ωB97M-V": 2.69}}, {"quantity": "energy for the atom to leave with its ligands", "definition": "[the surface with 2 C₂H₅ on its Hf atom and 2 F fewer] → [the surface without its Hf atom and 4 F] + HfF₂(C₂H₅)₂", "eV": {"r²SCAN+rVV10": 3.54, "HSE06-D3(BJ)": 3.07, "rev-vdW-DF2": 2.43, "ωB97M-V": 3.6}}, {"quantity": "energy for the atom to leave as its plain halide", "definition": "[the starting surface] → [the surface without its Hf atom and 4 F] + HfF₄", "eV": {"r²SCAN+rVV10": 3.65, "HSE06-D3(BJ)": 3.23, "rev-vdW-DF2": 2.69, "RPBE": 0.81, "ωB97M-V": 3.69}, "agreement": "The 4 methods with dispersion agree on the sign, and span 1.00 eV, or 27% of r²SCAN+rVV10's value. RPBE, without dispersion, has the same sign as r²SCAN+rVV10."}, {"quantity": "energy of the whole removal from this site", "definition": "[the starting surface] + 2 C₂H₆ → [the surface without its Hf atom and 4 F] + HfF₂(C₂H₅)₂ + 2 HF", "eV": {"r²SCAN+rVV10": 8.5, "HSE06-D3(BJ)": 7.85, "rev-vdW-DF2": 7.41, "RPBE": 5.63, "ωB97M-V": 8.43}, "agreement": "The 4 methods with dispersion agree on the sign, and span 1.09 eV, or 13% of r²SCAN+rVV10's value. RPBE, without dispersion, has the same sign as r²SCAN+rVV10."}, {"quantity": "energy of the whole removal from the bulk crystal", "definition": "[one Hf atom's share of the bulk crystal] + 2 C₂H₆ → HfF₂(C₂H₅)₂ + 2 HF", "eV": {"r²SCAN+rVV10": 7.58, "HSE06-D3(BJ)": 7.0, "rev-vdW-DF2": 6.69, "RPBE": 5.31, "ωB97M-V": 7.52}, "agreement": "The 4 methods with dispersion agree on the sign, and span 0.89 eV, or 12% of r²SCAN+rVV10's value. RPBE, without dispersion, has the same sign as r²SCAN+rVV10."}, {"quantity": "energy to take up the last ligand from another reagent", "definition": "[the surface with 1 C₂H₅ on its Hf atom and 1 F fewer] + Zn(C₂H₅)₂ → [the surface with 2 C₂H₅ on its Hf atom and 2 F fewer] + ZnF(C₂H₅)", "eV": {"r²SCAN+rVV10": 1.47, "HSE06-D3(BJ)": 1.48, "rev-vdW-DF2": 1.5, "ωB97M-V": 1.43}}, {"quantity": "energy of the whole removal from this site by that reagent", "definition": "[the starting surface] + 2 Zn(C₂H₅)₂ → [the surface without its Hf atom and 4 F] + HfF₂(C₂H₅)₂ + 2 ZnF(C₂H₅)", "eV": {"r²SCAN+rVV10": 5.87, "HSE06-D3(BJ)": 5.41, "rev-vdW-DF2": 4.87, "RPBE": 3.07, "ωB97M-V": 5.91}, "agreement": "The 4 methods with dispersion agree on the sign, and span 1.04 eV, or 18% of r²SCAN+rVV10's value. RPBE, without dispersion, has the same sign as r²SCAN+rVV10."}], "notes": ["In the search for the surface with 1 C₂H₅ on its Hf atom and 1 F fewer, the learned potential met a form 0.39 eV below its own lowest, in which a ligand broke up or bonded to another atom than a metal's, and which DFT didn't calculate. That potential is unreliable where electrons pass to such a metal: it put a hydride on ZrF₄ 2.2 eV lower with its H moved to an F, which in r²SCAN+rVV10 is 2.7 eV higher.", "In the search for the surface with 2 C₂H₅ on its Hf atom and 2 F fewer, the learned potential met a form 1.88 eV below the given one, in which a ligand broke up or bonded to another atom than a metal's, and which DFT didn't calculate. That potential is unreliable where electrons pass to such a metal: it put a hydride on ZrF₄ 2.2 eV lower with its H moved to an F, which in r²SCAN+rVV10 is 2.7 eV higher.", "With 2 C₂H₅, a form with a ligand on a neighbouring atom may lie lower."], "states": {"about": "All of these are r²SCAN+rVV10's, unless a key names another method. An atom's number is its place in the cell, and a bonded neighbour is any atom within about 1.3 times the sum of the covalent radii. A slab's gap and edges are those of the whole thin slab at its k-points, surface states and underside included, so they aren't the material's own. Where a molecule has no bound empty level, its LUMO is a state of its box. The dipole is the whole cell's, and is positive where its positive end is on top. Numbers differ from state to state. Positions are those of the reacting atom, its ligands and their bonded neighbours, or of the atoms around a vacancy, with the vacuum along +z.", "each": [{"state": "the starting surface", "formula": "Hf₃₂F₁₂₈", "bonded_neighbours_Å": {"Hf30": "F148 1.87, F128 2.01, F134 2.02, F117 2.02, F139 2.04, F109 2.11"}, "bonds_that_tie_it_to_the_surface_Å": {"Hf30": [2.01, 2.02, 2.02, 2.04, 2.11]}, "bader_charges_e": {"Hf30": 2.91}, "gap_eV": {"r²SCAN+rVV10": 6.05, "HSE06-D3(BJ)": 7.61}, "band_edges_from_the_vacuum_eV": {"r²SCAN+rVV10": {"highest_filled": -10.83, "lowest_empty": -4.78}, "HSE06-D3(BJ)": {"highest_filled": -11.99, "lowest_empty": -4.38}}, "dipole_e_Å": 0.0, "positions_Å": "Hf30 4.20 6.51 17.83; F109 5.38 6.00 16.17; F117 4.10 4.52 18.15; F128 5.95 7.34 18.35; F134 3.69 8.34 17.14; F139 2.76 6.08 16.46; F148 3.32 6.80 19.46"}, {"state": "the surface with 1 C₂H₅ on its Hf atom and 1 F fewer", "formula": "Hf₃₂C₂H₅F₁₂₇", "other_starts_relaxed_by_dft_lie_higher_by_eV": [0.0, 0.23, 0.67], "bonded_neighbours_Å": {"Hf30": "F134 2.02, F117 2.04, F128 2.04, F139 2.10, F109 2.10, C160 2.15, C161 2.59, H165 2.22"}, "bonds_that_tie_it_to_the_surface_Å": {"Hf30": [2.02, 2.04, 2.04, 2.1, 2.1]}, "ligands'_bonds_to_metal_atoms_Å": ["C₂H₅: C160–Hf30 2.15, C161–Hf30 2.59"], "rise_from_its_starting_place_Å": 0.02, "bader_charges_e": {"Hf30": 2.71, "C160": -0.43, "sum over the ligands": -0.38}, "gap_eV": {"r²SCAN+rVV10": 2.93, "HSE06-D3(BJ)": 3.98}, "dipole_e_Å": 0.33}, {"state": "the surface with 2 C₂H₅ on its Hf atom and 2 F fewer", "formula": "Hf₃₂C₄H₁₀F₁₂₆", "other_starts_relaxed_by_dft_lie_higher_by_eV": [0.12, 0.37, 0.4, 0.41, 0.49], "bonded_neighbours_Å": {"Hf30": "F133 2.08, F144 2.09, F109 2.21, F141 2.24, F138 2.26, C159 2.18, C166 2.25, C160 2.80"}, "bonds_that_tie_it_to_the_surface_Å": {"Hf30": [2.08, 2.09, 2.21, 2.24, 2.26]}, "ligands'_bonds_to_metal_atoms_Å": ["C₂H₅: C159–Hf30 2.18", "C₂H₅: C166–Hf30 2.25"], "rise_from_its_starting_place_Å": 0.18, "bader_charges_e": {"Hf30": 2.59, "C159": -0.42, "C166": -0.38, "sum over the ligands": -0.93}, "gap_eV": {"r²SCAN+rVV10": 2.36, "HSE06-D3(BJ)": 3.38}, "band_edges_from_the_vacuum_eV": {"r²SCAN+rVV10": {"highest_filled": -6.67, "lowest_empty": -4.31}, "HSE06-D3(BJ)": {"highest_filled": -7.28, "lowest_empty": -3.9}}, "dipole_e_Å": 0.39, "positions_Å": "Hf30 4.23 6.52 18.01; F109 5.47 6.03 16.26; F133 3.53 8.32 17.26; F138 2.84 6.02 16.29; F141 5.81 8.10 18.18; F144 4.03 4.43 17.96; C159 5.03 6.13 20.00; C160 6.30 5.40 19.53; H161 4.44 5.50 20.66; H162 5.27 7.05 20.55; H163 6.51 5.52 18.44; H164 6.23 4.33 19.67; H165 7.21 5.76 20.01; C166 2.22 6.38 19.00; C167 1.66 4.98 19.26; H168 1.49 6.95 18.42; H169 2.29 6.90 19.96; H170 1.47 4.46 18.29; H171 0.68 4.96 19.74; H172 2.32 4.38 19.89"}, {"state": "C₂H₆", "formula": "C₂H₆", "bonded_neighbours_Å": {"H1": "C2 1.09"}, "bader_charges_e": {"H1": -0.02, "C2": 0.06}}, {"state": "HF", "formula": "HF", "bonded_neighbours_Å": {"H1": "F2 0.92"}, "bader_charges_e": {"H1": 0.72, "F2": -0.72}}, {"state": "the surface without its Hf atom and 4 F", "formula": "Hf₃₁F₁₂₄", "other_starts_relaxed_by_dft_lie_higher_by_eV": [0.05, 0.13, 0.31], "bonded_neighbours_Å": {"F136": "Hf30 1.91", "F115": "Hf24 1.88", "Hf21": "F126 1.88, F138 1.89, F108 2.01, F109 2.11, F125 2.13, F112 2.14", "Hf24": "F115 1.88, F140 1.89, F141 2.03, F116 2.07, F121 2.11, F130 2.13", "Hf22": "F52 2.02, F50 2.03, F112 2.04, F53 2.04, F45 2.08, F118 2.08, F111 2.09", "F126": "Hf21 1.88", "Hf25": "F139 1.88, F131 1.91, F122 2.13, F141 2.14, F117 2.15, F114 2.16, F108 2.20"}, "gap_eV": {"r²SCAN+rVV10": 5.8, "HSE06-D3(BJ)": 7.39}, "dipole_e_Å": -0.1, "positions_Å": "Hf21 -1.84 -3.47 17.81; Hf22 -2.16 -6.42 15.01; Hf24 2.93 2.53 17.92; Hf25 -0.41 0.39 17.89; Hf29 2.57 10.26 16.90; F115 2.97 4.06 19.01; F126 -1.27 -4.56 19.22; F136 2.88 6.15 16.21"}, {"state": "HfF₂(C₂H₅)₂", "formula": "HfC₄H₁₀F₂", "other_starts_relaxed_by_dft_lie_higher_by_eV": [0.01], "bonded_neighbours_Å": {"Hf1": "F2 1.90, F3 1.90, C11 2.19, C4 2.19"}, "bader_charges_e": {"Hf1": 2.46, "F2": -0.71, "F3": -0.71, "C4": -0.47, "C11": -0.47}, "homo_lumo_gap_eV": {"r²SCAN+rVV10": 4.87, "HSE06-D3(BJ)": 5.84}, "positions_Å": "Hf1 7.11 8.91 7.77; F2 6.39 7.69 6.51; F3 6.25 10.59 7.91; C4 7.11 7.90 9.71; C5 8.09 6.72 9.67; H6 6.10 7.55 9.96; H7 7.39 8.60 10.51; H8 7.83 6.00 8.88; H9 8.10 6.15 10.61; H10 9.12 7.04 9.48; C11 9.22 9.29 7.35; C12 9.84 10.02 8.55; H13 9.33 9.89 6.44; H14 9.75 8.35 7.15; H15 9.34 10.97 8.75; H16 10.90 10.26 8.39; H17 9.79 9.43 9.46"}, {"state": "HfF₄", "formula": "HfF₄", "bonded_neighbours_Å": {"Hf1": "F5 1.89, F2 1.89, F4 1.89, F3 1.89"}, "bader_charges_e": {"Hf1": 2.78, "F5": -0.69}}, {"state": "Zn(C₂H₅)₂", "formula": "ZnC₄H₁₀", "bonded_neighbours_Å": {"Zn1": "C2 1.93, C9 1.93"}, "bader_charges_e": {"Zn1": 0.78, "C9": -0.31}}, {"state": "ZnF(C₂H₅)", "formula": "ZnC₂H₅F", "bonded_neighbours_Å": {"Zn1": "F2 1.74, C3 1.90"}, "bader_charges_e": {"Zn1": 0.99, "F2": -0.72, "C3": -0.27}}]}, "run_times": ["r²SCAN+rVV10 relaxation in our DFT code, with the learned potential PET-MAD choosing the steps, 19 runs (155 to 172 atoms): 59 to 1,004 s each on 16 vCPUs (AMD EPYC, Intel Xeon).", "r²SCAN+rVV10 single point in our DFT code, with a search for lower electronic states, 19 runs (155 to 172 atoms): 144 to 940 s each on 16 vCPUs (AMD EPYC, Intel Xeon).", "search for low forms with the learned potential PET-MAD and D3(BJ), 5 runs (155 to 172 atoms): 2,255 to 5,680 s each on 16 vCPUs (AMD EPYC, Intel Xeon).", "search for low forms with the learned potential PET-MAD and D3(BJ), 3 runs (155 to 160 atoms): 2,916 to 3,122 s each on 32 vCPUs (AMD EPYC).", "rev-vdW-DF2 single point in our DFT code, with a search for lower electronic states, 5 runs (155 to 172 atoms): 68 to 217 s each on 16 vCPUs (AMD EPYC, Intel Xeon).", "RPBE single point in our DFT code, with a search for lower electronic states, 5 runs (155 to 172 atoms): 55 to 361 s each on 16 vCPUs (AMD EPYC, Intel Xeon).", "HSE06-D3(BJ) single point in our DFT code, with a search for lower electronic states, 2 runs (155 to 160 atoms): 26 to 29 s each on one H200.", "ωB97M-V single point in our DFT code, with a search for lower electronic states, 2 runs (155 to 160 atoms): 72 to 75 s each on one H200.", "HSE06-D3(BJ) single point in our DFT code, with a search for lower electronic states (166 atoms): 2,490 s on 16 vCPUs (Intel Xeon).", "a run of our DFT code that needed more memory (166 atoms): 2,056 s on 16 vCPUs (Intel Xeon).", "ωB97M-V single point in our DFT code, with a search for lower electronic states (166 atoms): 3,121 s on 32 vCPUs (AMD EPYC).", "HSE06-D3(BJ) single point in our DFT code, with a search for lower electronic states, 2 runs (155 to 172 atoms): 26 to 33 s each on one H100.", "ωB97M-V single point in our DFT code, with a search for lower electronic states, 2 runs (155 to 172 atoms): 77 to 91 s each on one H100.", "search for a molecule's low forms with the learned potential OrbMol-v2, 6 runs (2 to 17 atoms): 11 to 43 s each on 8 vCPUs (AMD EPYC, Intel Xeon).", "r²SCAN+rVV10 relaxation of a molecule in our DFT code, with the learned potential OrbMol-v2 choosing the steps, 7 runs (2 to 17 atoms): 12 to 55 s each on 16 vCPUs (AMD EPYC).", "r²SCAN+rVV10 single point of a molecule in our DFT code, with a search for lower electronic states, 7 runs (2 to 17 atoms): 32 to 105 s each on 8 vCPUs (AMD EPYC).", "rev-vdW-DF2 single point of a molecule in our DFT code, with a search for lower electronic states, 6 runs (2 to 17 atoms): 18 to 64 s each on 8 vCPUs (AMD EPYC).", "RPBE single point of a molecule in our DFT code, with a search for lower electronic states, 6 runs (2 to 17 atoms): 9 to 37 s each on 8 vCPUs (AMD EPYC).", "HSE06-D3(BJ) single point of a molecule in our DFT code, with a search for lower electronic states, 2 runs (2 to 8 atoms): 19 to 24 s each on 8 vCPUs (AMD EPYC).", "ωB97M-V single point of a molecule in our DFT code, with a search for lower electronic states, 2 runs (2 to 8 atoms): 65 to 66 s each on 8 vCPUs (AMD EPYC).", "HSE06-D3(BJ) single point of a molecule in our DFT code, with a search for lower electronic states, 4 runs (5 to 17 atoms): 10 to 14 s each on one H200.", "ωB97M-V single point of a molecule in our DFT code, with a search for lower electronic states, 3 runs (9 to 17 atoms): 15 to 20 s each on one H200.", "ωB97M-V single point of a molecule in our DFT code, with a search for lower electronic states (5 atoms): 17 s on one H100.", "r²SCAN+rVV10 single point of the bulk crystal in our DFT code, with a search for lower electronic states (30 atoms): 32 s on 16 vCPUs (AMD EPYC).", "rev-vdW-DF2 single point of the bulk crystal in our DFT code, with a search for lower electronic states (30 atoms): 13 s on 16 vCPUs (AMD EPYC).", "RPBE single point of the bulk crystal in our DFT code, with a search for lower electronic states (30 atoms): 12 s on 16 vCPUs (AMD EPYC).", "HSE06-D3(BJ) single point of the bulk crystal in our DFT code, with a search for lower electronic states (30 atoms): 26 s on one H200.", "ωB97M-V single point of the bulk crystal in our DFT code, with a search for lower electronic states (30 atoms): 43 s on one H200."]}